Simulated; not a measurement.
{"formula": "La2Ir3PtP4", "space_group": "P-4m2", "property": "plasma frequency and Fermi velocity", "method": {"name": "r²SCAN", "program": "The DFT code and BoltzTraP2 26.3.1", "known_error": "In our tests on 28 metals, its plasma frequencies missed the measured ones by 13% in the median and were mostly too high, most of all in the magnets Fe and FeSn, at 1.7 and 2.6 times the measured."}, "notes": ["BoltzTraP2 interpolated the bands from 1008 irreducible k-points. The sums over the Fermi surface are at 300 K, without spin–orbit coupling. The plasma frequency is Drude's, unscreened. All electrons are taken to have one mean free path λ, which isn't calculated. Correlations that make electrons heavier are left out.", "These are the figures of the magnetic order that is given, and can change much with that order.", "The remaining notes are on the crystal's structure and ground state.", "The magnetic orders were compared without spin–orbit coupling, which is strong on Ir, and can change which is lowest."], "caution": "The crystal's structure or ground state is in some doubt; see the notes after the results.", "structure": {"cell": {"a": 4.244, "c": 9.602}, "sites": [["La", "2g", 0, 0.5, 0.2572], ["Ir", "1a", 0, 0, 0], ["Ir", "2g", 0, 0.5, 0.609], ["Pt", "1b", 0.5, 0.5, 0], ["P", "1c", 0.5, 0.5, 0.5], ["P", "1d", 0, 0, 0.5], ["P", "2g", 0, 0.5, 0.8588]], "relaxed_in": "r²SCAN", "starting_structure": "a calculated one from the Alexandria database"}, "values": {"plasma_frequency_eV": 3.1, "rms_fermi_velocity_1e5_m_per_s": 4.06, "resistivity_times_mean_free_path_1e-16_ohm_m2": 22.4, "lowest_plasma_frequency_eV": 2.32, "highest_plasma_frequency_eV": 3.43, "resistivity_times_mean_free_path_along_best_axis_1e-16_ohm_m2": 18.2, "resistivity_times_mean_free_path_along_worst_axis_1e-16_ohm_m2": 41.5}, "ground_state": {"method": "r²SCAN", "program": "dft", "energy_above_hull_meV_per_atom": 67, "magnetic_order": "antiferromagnetic"}, "notes_on_the_results": {"notes": ["The plasma frequency is 3.43 eV in the ab plane and 2.32 along c, with a root mean square of 3.10. On their own k-mesh, these sums have 0.39 states per eV and atom at the Fermi level.", "The resistivity times λ is 18.2 × 10⁻¹⁶ Ω m² in the ab plane and 41.5 along c, with a harmonic mean of 22.4.", "The remaining notes are on the crystal's structure and ground state.", "DFT often gives a metal weak moments that the real one lacks, so this one's may not be real."]}, "run_times": {"this_property": ["r²SCAN single point with band energies, 11 runs (20 atoms, 256 k-points, spin-polarised): from 53 s (bands at 32 k-points) to 3.6 min (bands at 320 k-points) on 16 vCPUs (AMD EPYC), summing to 27 min.", "BoltzTraP2, band interpolation and Boltzmann transport, 5 runs (20 atoms, 16 bands): from 4 s (32 irreducible k-points) to 14 s (1,008 irreducible k-points) on 4 vCPUs (AMD EPYC), summing to 36 s.", "Together these used 7.2 vCPU-hours."]}}